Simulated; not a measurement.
{"formula": "CaMnNiP2", "space_group": "I-4m2", "property": "electric field gradients and quadrupole couplings", "method": {"name": "r²SCAN", "program": "our DFT code", "known_error": "In our tests on 74 crystals, none a known magnet or with a U, 83 quadrupole couplings lay typically 10% from the measured ones, but small ones can be far off, and in four salts with nearly degenerate d orbitals Fe's Mössbauer splittings were mostly 1.6 to 3 times too large."}, "notes": ["The gradients are for atoms at rest. Vzz is the tensor's principal value of largest size. A coupling is the size of eQVzz/h, for the isotope's tabulated quadrupole moment Q (Stone, IAEA, INDC(NDS)-0833, 2021).", "The gradient at Ni is less sure than the known error says. In our repeats of gradients over 0.3 × 10²¹ V/m² that passed our other checks, our DFT code's and VASP's sizes differed by over a quarter at 17 of 48 sites of Ni and 12 of 44 of Ir, against 4% of all others.", "The gradients are those of the magnetic state, whose order, uneven filling of the orbitals or slight distortion can give a site a gradient or an asymmetry that the structure's symmetry forbids. Where it makes a site's atoms differ, the largest is given. An NQR line leaves out the hyperfine field of that order, which would split it.", "The remaining notes are on the crystal's structure and ground state.", "r²SCAN can give a metal moments that are too large, or that the real one lacks, and can choose the wrong order."], "caution": "Some of these results are doubtful; see the notes after them.", "values": {"sites": {"Ca": {"Vzz_1e21_V_per_m2": -0.67, "asymmetry": 0.0, "isotope": "43Ca", "quadrupole_coupling_size_MHz": 0.657, "highest_NQR_line_MHz": 0.141}, "Mn": {"Vzz_1e21_V_per_m2": 0.0}, "Ni": {"Vzz_1e21_V_per_m2": 0.69, "asymmetry": 0.0, "isotope": "61Ni", "quadrupole_coupling_size_MHz": 2.71, "highest_NQR_line_MHz": 1.36}, "P": {"Vzz_1e21_V_per_m2": 6.37, "asymmetry": 0.55}}}, "structure": {"cell": {"a": 3.92, "c": 9.918}, "sites": [["Ca", "2a", 0, 0, 0], ["Mn", "2c", 0, 0.5, 0.25], ["Ni", "2d", 0, 0.5, 0.75], ["P", "4e", 0, 0, 0.3764]], "relaxed_in": "r²SCAN", "starting_structure": "a calculated one from the Alexandria database"}, "ground_state": {"method": "r²SCAN", "program": "our DFT code", "energy_above_hull_meV_per_atom": 87, "magnetic_order": "ferromagnetic"}, "notes_on_the_results": {"notes": ["At Mn, Vzz is under 0.005 in size, and is counted as zero.", "At Ca, Ni and P, a coarser mesh of k-points may change the gradient by up to a quarter, or by 0.04 × 10²¹ V/m² where it is small."]}, "run_times": {"this_property": ["Our DFT code, r²SCAN single point with electric field gradients, 2 runs (5 atoms, spin-polarised): 38 s (3,087 k-points) and 58 s (5,400 k-points) on 16 vCPUs (AMD EPYC)."]}}